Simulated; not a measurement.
{"formula": "Ca6CeTe8", "space_group": "Fm-3m", "property": "Bader charges", "method": {"name": "r²SCAN+rVV10, with Bader's analysis of the density", "program": "our DFT code", "known_error": "In our tests on over 100 crystals, our DFT code's and VASP's mean charges of an element differed by 0.01 e in the median, and by about 0.3 e at most, in perchlorates, where our DFT code's match a calculation with all the electrons."}, "notes": ["Sites are numbered by element in the order of the structure's list, and are given only where an element's atoms differ by 0.05 e or more.", "A Bader charge is not an oxidation state: in a salt it's usually smaller, and in an alloy it also counts how the atoms share the space.", "Our own script averages the atoms' charges, and gives any maximum of the density on a bond between two like atoms of a non-metal or metalloid to those atoms.", "The values leave out spin–orbit coupling.", "The remaining notes are on the crystal's structure and ground state.", "r²SCAN leaves the 4f electron of trivalent Ce at the Fermi level, which can make an insulator a metal. A partly filled 4f shell has several states in r²SCAN, and a calculation can end in one that is up to 0.1 eV per atom above the lowest.", "Without spin–orbit coupling, a narrow gap in r²SCAN+rVV10 of a compound of Sb, Te, Hg or Tl can be too wide as well as too narrow.", "With spin–orbit coupling a gap in r²SCAN+rVV10 is usually too narrow, so it needn't be nearer the real one than the gap without."], "caution": "The crystal's structure or ground state is in some doubt; see the notes after the results.", "values": {"mean_charges_e": {"Ca": 1.47, "Ce": 1.71, "Te": -1.32}, "charges_of_unlike_sites_e": {"Te1": -1.47, "Te2": -1.27}, "mean_basin_volumes_Å3": {"Ca": 14.8, "Ce": 21.1, "Te": 49.5}}, "structure": {"cell": {"a": 12.66}, "sites": [["Ca", "24d", 0, 0.25, 0.25], ["Ce", "4a", 0, 0, 0], ["Te", "8c", 0.25, 0.25, 0.25], ["Te", "24e", 0.2451, 0, 0]], "relaxed_in": "r²SCAN+rVV10", "starting_structure": "a calculated one from the Alexandria database"}, "ground_state": {"method": "r²SCAN+rVV10", "program": "our DFT code", "energy_above_hull_meV_per_atom": 59, "magnetic_order": "none"}, "notes_on_the_results": {"notes": ["The remaining notes are on the crystal's structure and ground state.", "Its Ce comes out tetravalent, with no moment, which is doubtful in a compound without N, O, F or Cl: in our tests Ce was trivalent in all 30 such compounds that had a gap and a measured structure, though most of their formulas ask for that. So the real crystal, if it exists, may have moments on Ce, and then a narrower gap or none, whatever the method's usual error."]}, "run_times": {"this_property": ["Our DFT code, r²SCAN+rVV10 single point with Bader charges (15 atoms, 5×5×5 k-mesh): 95 s on 4 vCPUs (Intel Xeon)."]}}